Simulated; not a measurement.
{"formula": "SrLaMgRuO6", "space_group": "Pc", "property": "lattice thermal conductivity", "of": {"temperature_K": 600}, "method": {"name": "the phonons' Boltzmann equation with three-phonon, four-phonon and isotope scattering but none by spins, and wave-like tunnelling between branches, on forces from r²SCAN", "program": "The DFT code, phono3py 4.13 and FourPhonon 1.3, with our own scripts for the force constants", "known_error": "In our test of r²SCAN near 300 K on 7 crystals with such strongly damped phonons, it was typically a factor of 1.4 from the measured value, and mostly too low. None of those was a metal or a magnet, or held hydrogen."}, "notes": ["The crystal is taken as perfectly ordered, and any mixing of its elements on one kind of site, as in a solid solution, would usually lower the conductivity, and greatly if their masses differ widely.", "The conductivity is a mean over directions, for the perfect lattice as it is at 0 K, whether or not that survives to this temperature.", "The force constants were fitted to the forces in 70 randomly displaced supercells, with Born charges found by perturbation theory with PBEsol+U, on the crystal as relaxed in that, with a U of 3.5 eV on Ru.", "The forces are those of the antiferromagnetic state that was calculated, at 0 K. Heat that the spins carry is left out, and so is their scattering of phonons. That scattering would lower the lattice's part, above all where the spins are disordered. In our test at 300 K, MnF₂, MnO and MnTe, and NiO and Fe₂O₃ with a U, came out at 0.7 to 1.4 times their measured conductivities, but Cr₂O₃ at 3.4 times.", "The strongest bonds set the cubic forces' share, which says little of a loosely held atom.", "The carriers' medians are weighted by the heat that each mode carries, and that of the free path needn't be the product of the other two. These medians follow whichever modes still carry the heat, so more scattering can raise them.", "Branches are counted from the lowest at each wavevector.", "The phonons' mesh has 405 wavevectors, and a listed mode's share of the heat is that of all its equivalent wavevectors together. The modes nearest Γ also stand for the longer waves that the mesh misses, so their shares, and those of the lowest frequencies, depend on the mesh.", "Tunnelling between branches is in the conductivity, and is left out of the shares of the heat and of the medians.", "The heat capacity and the diffusivity too are the vibrations' alone.", "Wavevectors q are in the reciprocal axes of the conventional cell.", "The remaining notes are on the crystal's structure and ground state.", "r²SCAN can choose the wrong magnetic order, or give one to a crystal that really has none."], "caution": "Some of these results are doubtful; see the notes after them.", "values": {"conductivity_W_per_m_K": 2.0, "conductivity_by_axis_W_per_m_K": {"a": 2.0, "b": 1.8, "c": 2.1}, "principal_conductivities_W_per_m_K": [1.8, 1.9, 2.1], "isotopically_pure_conductivity_W_per_m_K": 2.0, "conductivity_in_100_nm_grains_W_per_m_K": 1.7, "conductivity_by_axis_within_one_100_nm_grain_W_per_m_K": {"a": 1.7, "b": 1.6, "c": 1.7}, "frequency_below_which_heat_is_carried_in_100_nm_grains_cm-1": {"50%": 59, "90%": 323}, "percent_of_heat_by_the_lowest_three_branches_in_100_nm_grains": 73, "lattice_thermal_diffusivity_mm2_per_s": 0.62, "isochoric_heat_capacity_MJ_per_m3_K": 3.17, "heat_carriers": {"median_free_path_nm": 22, "median_speed_km_per_s": 3.2, "median_lifetime_ps": 5.6, "percent_of_heat_capacity_that_carries_half_the_heat": 0.26}, "frequency_below_which_heat_is_carried_cm-1": {"50%": 53, "90%": 228}, "percent_of_heat_by_frequency_cm-1": {"0 to 50": 37, "50 to 100": 46, "100 to 150": 2, "150 to 200": 3, "200 to 250": 1, "250 to 300": 1, "300 to 350": 2, "350 to 400": 2, "over 400": 5}, "percent_of_heat_by_branch": {"1": 25, "2": 30, "3": 24, "4": 1, "5": 2, "6": 1, "7 to 60": 16}, "modes_that_carry_the_most_heat": [{"branch": 3, "at": "q = (1/9, 0, −1/5)", "equivalent_wavevectors": 2, "frequency_cm-1": 51, "speed_km_per_s": 6.3, "lifetime_ps": 12, "percent_of_heat": 5.7}, {"branch": 3, "at": "q = (1/9, 0, 0)", "equivalent_wavevectors": 2, "frequency_cm-1": 52, "speed_km_per_s": 6.0, "lifetime_ps": 9.4, "percent_of_heat": 4.1}, {"branch": 2, "at": "q = (0, 1/9, 0)", "equivalent_wavevectors": 2, "frequency_cm-1": 25, "speed_km_per_s": 3.6, "lifetime_ps": 29, "percent_of_heat": 3.8}, {"branch": 3, "at": "q = (1/9, 1/9, −1/5)", "equivalent_wavevectors": 4, "frequency_cm-1": 63, "speed_km_per_s": 5.5, "lifetime_ps": 5.6, "percent_of_heat": 3.2}, {"branch": 2, "at": "q = (0, 0, 1/5)", "equivalent_wavevectors": 2, "frequency_cm-1": 31, "speed_km_per_s": 3.6, "lifetime_ps": 19, "percent_of_heat": 3.0}, {"branch": 3, "at": "q = (0, 0, 1/5)", "equivalent_wavevectors": 2, "frequency_cm-1": 53, "speed_km_per_s": 5.8, "lifetime_ps": 7.0, "percent_of_heat": 2.9}, {"branch": 1, "at": "q = (1/9, 1/9, −1/5)", "equivalent_wavevectors": 4, "frequency_cm-1": 34, "speed_km_per_s": 3.2, "lifetime_ps": 13, "percent_of_heat": 2.5}, {"branch": 3, "at": "q = (0, 1/9, 0)", "equivalent_wavevectors": 2, "frequency_cm-1": 39, "speed_km_per_s": 5.3, "lifetime_ps": 8.6, "percent_of_heat": 2.5}], "heat_capacity_weighted_anharmonic_linewidth_percent_of_frequency": 5.7, "cubic_forces_at_classical_thermal_displacements_percent_of_harmonic": 20, "four_phonon_percent_of_heat_carrying_phonons_scattering": 14, "tunnelling_percent_of_conductivity": 32}, "structure": {"cell": {"a": 5.578, "b": 5.581, "c": 9.638, "beta": 125.26}, "sites": [["Sr", "2a", 0, 0.2258, 0], ["La", "2a", 0.4902, 0.2804, 0.5006], ["Mg", "2a", 0.7459, 0.2472, 0.2502], ["Ru", "2a", 0.2462, 0.2494, 0.75], ["O", "2a", 0.0103, 0.4689, 0.7818], ["O", "2a", 0.0745, 0.0278, 0.2865], ["O", "2a", 0.4304, 0.4816, 0.2159], ["O", "2a", 0.485, 0.0398, 0.713], ["O", "2a", 0.5471, 0.2641, 0.9928], ["O", "2a", 0.9294, 0.2413, 0.5064]], "relaxed_in": "r²SCAN", "starting_structure": "a calculated one from the Materials Project"}, "ground_state": {"method": "r²SCAN", "program": "dft", "energy_above_hull_meV_per_atom": 0, "magnetic_order": "antiferromagnetic"}, "notes_on_the_results": {"notes": ["The direction of the lowest principal value lies along b.", "The conductivity would be 12% higher without four-phonon scattering, and unchanged in the relaxation-time approximation.", "Our own correction for the longest sound waves, which phono3py's mesh samples poorly, gives 14% of the conductivity.", "The grains' walls are taken to scatter every phonon. The conductivity in grains includes 0.62 W/(m K) of tunnelling, which was calculated again with the walls' scattering added to the modes' widths. The values by axis within one grain include tunnelling.", "Tunnelling isn't calculated again for the mean values without four-phonon scattering and with one isotope of each element, but is held at 0.62 W/(m K).", "By the fitted force constants, the lowest optical mode at Γ is 81 cm⁻¹, moving the atoms mostly along b, with 65% of its kinetic energy on La, 17% on O and 17% on Sr; and the lowest mode of the waves that double the cell, at q = (0, 0, 1/2), is 64 cm⁻¹, moving the atoms mostly along b, with 47% of its kinetic energy on La, 24% on Sr, 16% on O and 11% on Ru. A mode can be low because its atoms are heavy, so these shares needn't show which atom is held most loosely.", "At 600 K its phonons are strongly damped. Heat then also shifts their frequencies, which is left out, and can change the value by a third or more.", "A separate calculation of its harmonic spectrum, by frozen waves, found no imaginary mode at its own wavevectors.", "The remaining notes are on the crystal's structure and ground state.", "Without a U, the gap in r²SCAN of a compound with moments on an open d shell can be several times too narrow.", "The ground state leaves out spin–orbit coupling, which is strong on Ru, and can change or remove the moments, and with them the order and any gap."]}, "run_times": {"this_property": ["Drawing of randomly displaced supercells: 6 s on 4 vCPUs (AMD EPYC).", "r²SCAN single point, 74 runs (spin-polarised): from 36 s (120 atoms, 4 k-points) to 5.2 min (200 atoms, 12 k-points) on 16 vCPUs, summing to 1.9 h.", "PBEsol+U single point (40 atoms, 16 k-points, spin-polarised): 44 s on 4 vCPUs (AMD EPYC).", "PBEsol+U single point (40 atoms, 75 k-points, spin-polarised): 34 s on 16 vCPUs (AMD EPYC).", "PBEsol+U relaxation (40 atoms, 16 k-points, spin-polarised, 6 steps): 30 s on 16 vCPUs (AMD EPYC).", "PBEsol+U single point with band energies, 3 runs (40 atoms, 75 k-points, spin-polarised): from 51 s (bands at 17 k-points) to 90 s (bands at 69 k-points) on 16 vCPUs (AMD EPYC), summing to 3.6 min.", "PBEsol+U DFPT permittivity and Born charges with their ground state (40 atoms, 60 k-points, further k-points of its own for the field's response, spin-polarised): 2.6 min on 16 vCPUs (AMD EPYC).", "phono3py and FourPhonon, phonon Boltzmann transport with three-phonon scattering and randomly sampled four-phonon processes, after a fit of force constants to given forces (20 atoms, 405 three-phonon q-points): 13 min on 16 vCPUs (AMD EPYC).", "Together these used 36 vCPU-hours."]}}